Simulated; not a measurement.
{"formula": "CaY2S4", "space_group": "Pnma", "property": "point defect", "of": {"defect": "Cl on S's site", "site": ["S", "4c", 0.0288, 0.25, 0.8824]}, "method": {"name": "r²SCAN supercell at one k-point, searched from several starting structures in PBEsol, corrected for its size, and set against HSE06's band edges", "program": "VASP 6.6.1, with our DFT code for the band edges and the permittivity, and pydefect 0.10.1 for the correction"}, "notes": ["The remaining notes are on the crystal's structure and ground state.", "The gap in r²SCAN is typically 20 to 30% too narrow, by our tests."], "caution": "Some of these results are doubtful; see the notes after them.", "structure": {"cell": {"a": 12.997, "b": 3.898, "c": 13.133}, "sites": [["Ca", "4c", 0.1298, 0.25, 0.0819], ["Y", "4c", 0.3541, 0.25, 0.2967], ["Y", "4c", 0.3917, 0.25, 0.9168], ["S", "4c", 0.0288, 0.25, 0.8824], ["S", "4c", 0.2442, 0.25, 0.4744], ["S", "4c", 0.2821, 0.25, 0.737], ["S", "4c", 0.4672, 0.25, 0.1173]], "relaxed_in": "r²SCAN", "starting_structure": "a calculated one from the Materials Project"}, "values": {"host_band_gap_eV": 2.47, "stable_charges": [1, 0], "further_charges_may_be_stable": true, "transition_levels": [{"charges": "+1/0", "above_valence_band_eV": 2.43, "below_conduction_band_eV": 0.03, "kind": "shallow donor"}], "formation_energy_with_fermi_level_at_valence_band_top_eV": {"+1": -1.99, "0": 0.44}, "formation_energy_with_fermi_level_in_mid_gap_eV": -0.76, "growth_for_these_energies": {"favours_the_defect": "most", "chemical_potentials_from_elements_at_0_K_eV": {"Cl": -3.0, "S": -2.71}, "in_equilibrium_with": ["solid CaS from the Materials Project", "solid CaCl₂ from the Materials Project", "solid Y₅S₆ from Alexandria"]}}, "ground_state": {"method": "r²SCAN", "program": "our DFT code", "energy_above_hull_meV_per_atom": 0, "magnetic_order": "none"}, "notes_on_the_results": {"notes": ["Charges from +1 to −1 were calculated, in a supercell of 84 atoms whose images lie 11.7 Å apart. There, at one mean-value k-point, away from Γ, VASP relaxed twelve defect structures with PBEsol, and then, with r²SCAN, the best at each charge that the defect held. A relaxation stops, often at its first step in the second functional, once it is predicted to gain under 4 meV more in the first or 8 meV in the second, and that gain is counted. One that runs out of steps may have up to 50 meV left. The size correction (after Kumagai and Oba) uses a static permittivity of 14.3 to 15.5 by axis. Of three sites it is on the one that is lowest at a charge of +1, by 0.16 and 0.18 eV in PBEsol. Its other charges were started only there, and on another site its levels may differ. Of the four sites that S has, only three were calculated.", "Aligned by the mean electrostatic potential, HSE06's valence-band top lies 0.37 eV below r²SCAN's, and its conduction-band bottom 0.15 eV above r²SCAN's, whose gap is 1.94 eV with the supercell's settings. Unless it is said below, a deep level stays put while those edges move, so its depth changes by that edge's shift.", "The level (+1/0) is shallow: no deeper state of its electron was found by a search that began in PBEsol, and a hydrogen-like model with a calculated band mass of 0.51 free-electron masses binds it by roughly 0.032 eV.", "At a charge of +1, it has 2 Y at 2.84 Å and 3 Ca at 3.01 to 3.08 Å, where S had 2 Y at 2.72 Å and 3 Ca at 2.88 to 2.93 Å.", "At a charge of −1 the extra electrons spread widely from each of the search's usual starting structures that settled in PBEsol, whose conduction band lies too low. So four distorted starting structures were relaxed again at a k-point where that band lies 0.66 eV higher. None gave a settled structure with those electrons localised in the gap. A DX centre isn't ruled out.", "Cl₂ is taken as no richer than at 1000 K and 1 bar, and all else is at 0 K. With the Fermi level less than 1.99 eV above the valence-band top its energy is below zero, so it would form until it had pushed the Fermi level back.", "Only the nearest neighbours are listed, so longer bonds may be left out. HSE06 often makes so wide a gap too narrow, by a few tenths of an eV or, in the widest, by over 2 eV, so levels may lie further from one edge or both than is given, and one just inside the true gap may be missed. The edges' error also passes into the formation energies of charged states, and of those with a shallow or localised carrier.", "The remaining notes are on the crystal's structure and ground state.", "Learned potentials relaxed some other structures of this formula and put them higher, and DFT didn't calculate them, so one may still be lower."], "on_the_method": {"known_error": "Twenty donors' levels were 0.15 eV from measured ones on average, but the seven deeper than 0.1 eV were 0.4 off and the worst 1.4; formation energies were 0.5 eV off for Schottky and Frenkel pairs, nearly all in halides, and a like calculation of neutral oxygen vacancies was 0.8 eV off."}}, "run_times": {"this_property": ["Our DFT code, r²SCAN single point (28 atoms, 20 k-points): 20 s on 4 vCPUs (AMD EPYC).", "Our DFT code, HSE06 single point (28 atoms, 24 k-points): 3.9 min on 32 vCPUs (AMD EPYC).", "Our DFT code, r²SCAN single point with band energies (28 atoms, 32 k-points, bands at 4 k-points): 10 s on 16 vCPUs (AMD EPYC).", "Our DFT code, r²SCAN DFPT Γ-point phonons, permittivity and Born charges with their ground state (28 atoms, 24 k-points, further k-points of its own for the field's response): 3.6 min on 16 vCPUs (AMD EPYC).", "pydefect, finite-size charge corrections, 11 runs: 2 to 4 s each on 4 vCPUs (AMD EPYC), summing to 30 s.", "Its runs, timed or not, include those on the perfect crystal, and any on an element, but not those behind its hull of competing phases."]}}